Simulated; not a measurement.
{"formula": "Cr4AlB6", "space_group": "Cmmm", "property": "magnetic ordering temperature, exchange couplings and magnons", "method": {"name": "r²SCAN linear response, with a classical Monte Carlo", "program": "The DFT code and UppASD 6.0.2"}, "notes": ["The spins are turned slightly, with all the electrons free to relax, and the energy is mapped on E = −Σ J e·e over pairs of unit vectors, so a positive J favours parallel spins.", "The model leaves out anisotropy, which can hold a collinear order against a small gain.", "The Curie–Weiss temperature is much rougher than an ordering temperature, and can have the wrong sign where couplings compete.", "A coupling's neighbours are the number of such pairs that an atom of its first site has, on average.", "An element's sites are numbered as they come in the structure.", "The remaining notes are on the crystal's structure and ground state.", "r²SCAN can give a metal moments that are too large, or that the real one lacks, and can choose the wrong order."], "caution": "Some of these results are doubtful; see the notes after them.", "structure": {"cell": {"a": 2.948, "b": 21.14, "c": 2.996}, "sites": [["Cr", "4i", 0, 0.0764, 0], ["Cr", "4i", 0, 0.3123, 0], ["Al", "2c", 0.5, 0, 0.5], ["B", "4j", 0, 0.1483, 0.5], ["B", "4j", 0, 0.2297, 0.5], ["B", "4j", 0, 0.3951, 0.5]], "relaxed_in": "r²SCAN", "starting_structure": "a calculated one from the Materials Cloud three-dimensional crystals database, as copied in the data set Massive Atomic Diversity"}, "values": {"curie_temperature_K": null, "mean_field_temperature_K": null, "curie_weiss_temperature_K": 493, "model_keeps_the_order": false, "magnon_bandwidth_meV": null, "mean_spins_with_what_they_induce_μB": {"Cr1": 0.39, "Cr2": 1.76}, "chief_couplings": [{"pair": "Cr1–Cr2", "distance_Å": 2.78, "neighbours": 2, "spins": "opposed", "J_meV": -16.1}, {"pair": "Cr1–Cr2", "distance_Å": 5.77, "neighbours": 2, "spins": "opposed", "J_meV": -2.6}, {"pair": "Cr1–Cr1", "distance_Å": 2.95, "neighbours": 2, "spins": "parallel", "J_meV": -5.3}, {"pair": "Cr1–Cr1", "distance_Å": 3.0, "neighbours": 2, "spins": "parallel", "J_meV": -4.8}, {"pair": "Cr2–Cr2", "distance_Å": 2.95, "neighbours": 2, "spins": "parallel", "J_meV": 9.5}, {"pair": "Cr2–Cr2", "distance_Å": 3.0, "neighbours": 2, "spins": "parallel", "J_meV": 55.6}, {"pair": "Cr2–Cr2", "distance_Å": 3.02, "neighbours": 2, "spins": "parallel", "J_meV": 9.4}, {"pair": "Cr2–Cr2", "distance_Å": 4.2, "neighbours": 4, "spins": "parallel", "J_meV": -15.9}, {"pair": "Cr2–Cr2", "distance_Å": 4.25, "neighbours": 4, "spins": "parallel", "J_meV": 10.6}, {"pair": "Cr2–Cr2", "distance_Å": 5.9, "neighbours": 2, "spins": "parallel", "J_meV": -10.0}, {"pair": "Cr2–Cr2", "distance_Å": 5.96, "neighbours": 4, "spins": "parallel", "J_meV": 11.4}]}, "ground_state": {"method": "r²SCAN", "program": "dft", "energy_above_hull_meV_per_atom": 0, "magnetic_order": "ferrimagnetic"}, "notes_on_the_results": {"notes": ["In this calculation it is a metal.", "All of one atom's couplings add up to: Cr1 +19.8, Cr2 +190 meV. In such a sum each counts as positive where it favours this order. The model fades them out between 12 and 24 Å, and each sum is of the faded ones, though the chief couplings are given whole. In the model, parallel spins lie 38 meV per spin above this order, with the structure held.", "Cooled in UppASD, the model ends in a spiral or canted state, 0.61 meV per spin below this order. That gain is 1.2% of the cooled state's energy. In that state the Cr1–Cr2 pairs at 2.78 Å that are opposed in this order have a mean cosine of +0.07, and the Cr2–Cr2 pairs at 4.20 Å that are parallel in this order have a mean cosine of −0.99.", "In a classical Monte Carlo (UppASD) the cooled state orders at 269 K, against 675 K in mean field. Since that state isn't the collinear order that was calculated, neither of its temperatures is given as a value. Couplings from small turns may not hold so far from the calculated order, so they suggest only that turning some spins would lower it. In one direction its order has next to no stiffness, since its layers or chains are hardly coupled or since couplings cancel, and a lone layer or chain of such spins never quite orders. So the Monte Carlo's figure is only an estimate: the temperature at which the order spreads across the finite sample that was simulated, or across one of its layers. Whether and where the real crystal orders would depend on its anisotropy and on quantum fluctuations, which are left out. In a ferrimagnet the Curie–Weiss temperature describes only the susceptibility far above the transition, and says little about the transition itself.", "The response is on a k-mesh of 1,360 points, with a smearing of 0.1 eV.", "A metal's distant couplings converge slowly. In our test on 142 metals of up to 16 atoms, by the force theorem, a k-mesh 1.5 times as fine, with the couplings faded out by 36 Å, changed the mean-field temperature by a median 1%. It changed those stiffnesses and magnon speeds that we would give as values by a median 3%, and one in ten by over 14%, and it reversed the order's stability against small turns in 9 of the metals."]}, "run_times": {"this_property": ["r²SCAN single point (11 atoms, 243 k-points, spin-polarised, light settings): 32 s on 4 vCPUs (Intel Xeon).", "r²SCAN single point with exchange couplings (11 atoms, 1,360 k-points, spin-polarised): 30 min on 8 vCPUs (Intel Xeon).", "UppASD, classical Heisenberg Monte Carlo temperature scan with the model's ground state (4 spins and 4,932 couplings per cell, supercells of some thousands of spins): 21 min on 4 vCPUs (AMD EPYC).", "Together these used 5.5 vCPU-hours."]}}